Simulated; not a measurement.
{"film": "Rh", "face": "Rh(111)", "precursor": "Rh(C2H4)2(acac)", "co_reactants": ["AlH3(N(CH3)3)"], "abbreviations": {"Hacac": "acetylacetone (enol), C5H8O2", "acac": "acetylacetonate, C5H7O2"}, "about": "A calculated cycle of thermal atomic layer deposition (ALD), in growth on one face of the film itself, so it says nothing of nucleation on another material. Its values are calculated, and use a measurement only where they say so. The precursor and the process may never have been tried, and volatility wasn't calculated. * marks an adsorbed species, (g) a gas and (s) a solid. Formulas show which atoms are joined, and no multiple bonds.", "caveat": "In rev-vdW-DF2's tests of this slab with Cl, CO and an adatom, a finer k-mesh than the energies' moved an energy of adsorption by up to 0.01 eV (0.6%), a wider cell (where the site was the same) by 0.04 eV (2.1%), and more held layers by 0.06 eV (3.0%), where the percentages are of those energies' mean size. The clean slab has no moment in rev-vdW-DF2, but r²SCAN+rVV10 has a magnetic state that is 3 meV an atom lower, which isn't used.", "series": ["Thermal ALD on Rh(111) with AlH3(N(CH3)3), in which the metal's precursor changes", "Thermal ALD on Rh(111) from Rh(C2H4)2(acac), in which the co-reactant changes", "Thermal ALD from Rh(C2H4)2(acac) and AlH3(N(CH3)3), in which the film or its face changes"], "conditions": "Rh(C2H4)2(acac) at 10 Pa for 2 s, then AlH3(N(CH3)3) at 100 Pa for 10 s, each followed by 5 s in vacuum.", "method": {"slab": "The slab was cut from the crystal at rev-vdW-DF2's lattice (a = 3.811 Å), and is 6.6 Å thick, with its lowest 50% of atoms held.", "dft": "Plane-wave PAW DFT in our DFT code. Each adsorbed fragment and each step was calculated alone on a slab about 11 to 14 Å wide. Learned potentials proposed poses and paths, and rev-vdW-DF2 gave the structures and the adsorbates' harmonic vibrations. r²SCAN+rVV10, optB88-vdW and RPBE are single points on those. optB88-vdW is close kin to rev-vdW-DF2, so their agreement shows little. RPBE has no dispersion, and can leave a molecule unbound on those structures, which acts as a false barrier to its landing, so its kinetics means little for bulky precursors.", "network": "The steps were listed by rule: the loss of each ligand, the scissions of small fragments, chosen transfers of H and of ligands, and the ways to volatile products. A step outside that list may be faster. A metal complex or silane that any of our cycles doses is taken only in the pose in which it lands, even where a step makes it on the face. Some have a form that is lower by 0.2 to about 2 eV, so such a step can be far too slow. A larger ligand breaks down only by the one or two routes that a rough search with the learned potential PET-MAD found easiest, and takes H in one order. That choice matters: for one Ru precursor, adding other cycles' carbon fragments cut the growth 7 to 600 times, and the precursor's own deposition thousands of times. The co-reactant by itself runs on all this cycle's steps, which depend on the precursor's ligands, so its own deposit, and whether growth counts as self-limited, can differ greatly between cycles on one face.", "rates": "Harmonic transition-state theory, on the adsorbates' own modes less a saddle's lowest, with those under 50 cm⁻¹ raised to that, and ideal gases with their full entropy. There's no tunnelling, and equivalent paths count once. Diffusion and a molecule's landing in its adsorbed state are assumed to have no barrier. An atom joins or leaves a solid, with no barrier, as a bare adatom. On a flat face a lone one usually lies well above the solid, so the last ligand may leave more easily at a real step or island. A metal atom can also do so with one of the face's O, as at a kink, and in a further run with one halogen. Either can give etching, which may or may not be real. Where DFT's layers of a compound film's own elements, or of Al or Zn, gather into islands, atoms also pass straight between those and the solids, which can speed etching as well as growth, though a step's values are a lone adatom's. Other atoms first have to leave theirs.", "simulation": "Our own mean-field rate equations, with 15 sites a nm² and nothing fitted to measurements, ran from the clean face for up to 100 cycles. Residues can go on building up for thousands, so even a growth that isn't marked as still changing may later fall, or stop. By-products never return, one with a metal, Si or B but no C or H leaves no faster than its vapour pressure in that functional allows (where it isn't also a reactant, and the calculated solids and 100 Pa of O2 can make it up; RPBE's is often many powers of ten above the others', and can give false etching), and the face keeps its structure. In a cycle, residues stay on top and block the face, and a solid that their chemical potentials favour is only noted. The precursor was also run by itself, on the steps that all its cycles on this face share, and once more with its metal's carbides, nitrides, oxides and phosphides free to grow and one atomic layer of the film within reach. Any carbon of its own can also become graphite, with no barrier, in a third such run, and in no other. In those three its own O, and its N except on a nitride, are crowded as its other fragments are. No other solid has a surface of its own, so the model can miss the growth of an oxide that ends a real window. The cycles ended sooner only where they repeated exactly, or were very slow to integrate. Any others are marked as still changing if their deposit varied by over 5% plus 0.005 atoms a nm² in the last 30, unless they swing. A swing's mean can depend on the time steps. Bare foreign adatoms that are under 1e-20 a site name no solid, unless the face also holds islands of them, or bare carbon chains.", "crowding": "A fragment's binding weakens as in DFT's layers of it, or of one with the same two or more atoms other than H, and steeply beyond the densest, which a small cell can make too sharp for a large ligand. Any other, and NH3, is raised by the layer's spreading pressure times its van der Waals footprint, and if it's volatile by at most its binding. Any attraction in DFT's layers is left out, unless single atoms gather into islands. A gas with a calculated vapour pressure counts as volatile above 1e-4 Pa, a sharp switch that can itself start or stop the growth. Only this cycle's own layers lend their curves, so another cycle on this face may crowd the same fragment differently. A molecule that may lie on top of the layer takes almost no room, so one that evaporates slowly can pile up past a layer. A metal complex's saddle is raised as its reactants are, and any other by the mean of its two sides. There are no hydrogen bonds between unlike species, so NH3 and H2O are hindered too much. In 5678 of our rev-vdW-DF2 calculations of a fragment or a saddle in a layer of another, made after this rule was chosen, the mean rise was 0.52 eV, and 0.80 eV by this rule, whose mean error was 0.50 eV (77% of the rises' mean size). 40% of those layers were of O, CO, Cl or F, and 75% on pure metals. A full layer can jam, since a step's products need their whole size in it, which can give a false lack of growth. Growth can be very sensitive to those sizes: making one residue 7% smaller cut one cycle's a hundredfold, and giving fragments that differ only in H their own sizes, in place of one, moved some onsets by over 200 K, in several functionals alike. The model also assumes that H crowds only H, that bare metal atoms crowd only each other, that a co-reactant's own O, N, halogen, Si, B, Al or Zn species crowd only each other (but for O beside a halide or oxide precursor), and that all the rest crowd each other. In DFT's layers those groups do crowd each other. The assumption stands in for a real layer's defects and for reactions on top of it, so the groups' amounts can add up to more than a real face holds. One further run has a single group. Where a layer was calculated in two cells, and its lone fragment binds more strongly in the wider one than in the narrower, that gain is left out, as is any smaller repulsion. Once off its Al, the alane's amine is crowded with the precursor's residues, on its own layer's curve, but is raised by at most its binding."}, "checks_against_measurements": ["This model missed our pass mark against published processes (70% of each outcome right, and temperatures within 50 K, better than guessing their median and 75% in order). So did an earlier version, whose cases guided its changes. It ran at its own doses, on flat faces, and is fitted to no case, but wasn't built blind to any. Growth counted, self-limited or not, at any temperature that the paper tried, unless one foreign solid stayed favoured. The figures are rev-vdW-DF2's. Its new cases are too few for a pass. Of 6 processes that grew the metal, it grew it in 3, but all of those are just old cases with one more dose. In 6 that grew an oxide or a nitride, it grew no metal, but nothing else either. For 7 precursors, its temperatures of decomposition were a mean 219 K from the published ones (42% of the absolute temperature; +162 K with its sign), or 120 K (23%; +40 K) if their carbon can become graphite, against 85 K for guessing their median. Many of the published ones are only upper bounds, and one is disputed. On the old cases, which are no test of the changes, it grew the metal in 19 of the 24 that did (RPBE in 4, and rev-vdW-DF2 in 2 if every adsorbate crowds every other), and wrongly in 3 of the 11 that didn't. It was off by 78 K (16%; +58 K) in 18 lowest reported temperatures of growth, against 47 K for guessing, and by 267 K (50%; +255 K) in 8 of decomposition, or 126 K (24%; +37 K) with graphite, against 86 K. Temperatures outside 50 to 650 °C count as those ends, and without graphite 9 of the 15 precursors didn't decompose below 650 °C. Most of the processes that grew the metal burn the ligands of Ru, Rh or Ir, and none confirms the model's growth from a chloride, or of a silicide or an aluminide.", "Against the tabulated enthalpies of 26 whole reactions of 12 precursors (halides, carbonyls and RuO₄), for each molecule of precursor, the mean absolute error was 1.57 eV (47% of the mean size) in rev-vdW-DF2, 1.59 (47%) in r²SCAN+rVV10, 1.94 (57%) in optB88-vdW and 1.76 (52%) in RPBE. Every one was too far uphill in every method, so the methods' spread doesn't show this error. VASP repeated three of them in all but RPBE, and was a further 0.05 to 0.36 eV uphill (2% to 13% of the error). In rev-vdW-DF2, 93 differences between them of over 0.3 eV (5.1 on average) were 15% off, and 95% had the right sign. So rev-vdW-DF2 missed our pass mark (0.5 eV and 15%). For 3 that burn two precursors' ligands, the mean absolute error was 5.53 eV (8.9% of the mean size) in rev-vdW-DF2, 4.46 (7.1%) in r²SCAN+rVV10, 5.67 (9.1%) in optB88-vdW and 4.88 (7.8%) in RPBE. So rev-vdW-DF2 missed our pass mark (the same).", "Against 15 barriers of small molecules on Ru, Rh, Ir and NiAl, derived from measurements (three are those of functionals that match molecular beams, one of them RPBE), the mean absolute error was 0.41 eV (46% of the mean size) in rev-vdW-DF2, 0.50 (55%) in r²SCAN+rVV10, 0.35 (39%) in optB88-vdW and 0.16 (18%) in RPBE. On average rev-vdW-DF2 put the 7 from the gas 0.56 eV (77%) too low, the 5 splittings on the surface 0.29 eV (31%) too low and the 3 recombinations 0.28 eV (22%) too high. In rev-vdW-DF2, 29 differences between them of over 0.2 eV (0.87 on average) were 58% off, and 86% had the right sign. So rev-vdW-DF2 missed our pass mark (0.2 eV and 25%, with differences under 50% off and 85% right in sign). RPBE met it. Trends between faces are barely tested. No measured case had a halogen, a precursor or a large ligand, or was on Mo or a silicide.", "Against 9 binding energies of H, O and small molecules on Ru, Rh and Ir, derived from measurements, the mean absolute error was 0.33 eV (29% of the mean size) in rev-vdW-DF2, 0.49 (43%) in r²SCAN+rVV10, 0.33 (29%) in optB88-vdW and 0.29 (25%) in RPBE. In rev-vdW-DF2, all of them were too strong. RPBE's error is mostly that of NH₃ and two alkanes, which it binds too weakly or not at all. In rev-vdW-DF2, 7 differences between them of over 0.2 eV (0.61 on average) were 25% off, and 100% had the right sign. So rev-vdW-DF2 missed our pass mark (0.2 eV and 25%, with differences under 50% off and 85% right in sign). Trends between faces are barely tested. No measured case had a halogen, a precursor or a large ligand, or was on Mo or a compound."], "this_network": {"fragments": 97, "steps": {"with a saddle": 144, "with no saddle on their lowest proposed path": 1, "with an estimated top": 1, "left out for want of a value": 1}, "layers": 20, "left_out": ["AlH2(acac)* → AlH2* + acac*"]}, "how_steps_are_given": "Each functional's list is the reaction energy and the barrier (electronic, in eV), and log10 of the rate constant per second at 200, 300 and 400 °C. All are for the bare face, and count from reactants that lie apart, so crowding changes them. A rate is the constant times each reactant's coverage, and a landing's is for one site at its dose's pressure. The bonds and the prefactor are rev-vdW-DF2's, and the prefactor goes with the electronic barrier at 300 °C. The lists of fastest steps rank only scissions, chosen transfers and desorption, and not additions or most other reverse steps, which may be faster.", "cycle": {"simulation": "rev-vdW-DF2's at 250 °C", "outcome": "the cycles deposit an excess of the co-reactant's metal, off the film's composition, with solid RhAl favoured; the co-reactant by itself, from the clean face, goes on depositing its own metal", "its last cycle's balance for each Rh atom, to two figures, without traces but with side reactions, which an endless supply of gas can make huge": "Rh(C2H4)2(acac)(g) + 220000 AlH3(N(CH3)3)(g) → 220000 Al(s) + Rh(s) + 220000 N(CH3)3(g) + 3.5 C2H4(g) + 0.15 HCN(g) + 1.9 CO(g) + 330000 H2(g) + 0.12 CH4(g)", "route": "One closed route along that cycle's net flows, for one unit of Rh. Others run beside it, so its net reaction needn't be the balance. On balance this route takes up no AlH3(N(CH3)3).", "net": {"reaction": "Rh(C2H4)2(acac)(g) → Rh(s) + 7/2 C2H4(g) + 2 CO(g) + 1/2 H2(g)", "electronic energy, and free energy at 200, 300 and 400 °C with each gas at 1 bar, in eV": {"rev-vdW-DF2": [3.66, -0.5, -1.27, -2.03], "r²SCAN+rVV10": [4.15, 0.0, -0.77, -1.53], "optB88-vdW": [3.53, -0.63, -1.4, -2.16], "RPBE": [2.65, -1.5, -2.27, -3.03]}, "agreement": "The functionals agree on the sign at 300 °C, where they differ by up to 1.50 eV, or 105% of its mean size.", "by_other_methods": {"about": "Enthalpy at 298 K, partly from measurement. The gases and the solid's free atoms are in each method, in Gaussians, with rev-vdW-DF2's vibrations. The atoms condense by their elements' measured enthalpies of sublimation (CRC Handbook, 2000), and a compound forms from its elements in rev-vdW-DF2. It has no spin–orbit coupling, whose lowering of a heavy atom would put deposition further downhill. No rate or simulation uses it. Against the tabulated enthalpies of 12 reductions of gaseous halides and oxides by H₂, the mean absolute error was 0.46 eV (20% of the mean size) in ωB97M-V, 0.55 (23%) in ωB97M(2) and 0.35 (15%) in CCSD(T). So ωB97M-V missed our pass mark (0.5 eV and 15%). On the 26 reactions by which the slabs' methods were checked, the mean absolute error was 0.72 eV (21% of the mean size) in ωB97M-V, 0.85 (25%) in ωB97M(2) and 0.32 (9.4%) in CCSD(T). On the 3 that burn ligands, the mean absolute error was 1.68 eV (2.7% of the mean size) in ωB97M-V, 1.68 (2.7%) in ωB97M(2) and 0.32 (2.1%) in CCSD(T) (on the 1 that gave a value). No scored case had Rh or Ir.", "enthalpy_at_25_°C_eV": {"CCSD(T)": 2.15, "ωB97M-V": 2.0, "ωB97M(2)": 2.49}}}, "doses": [{"dose": "Rh(C2H4)2(acac)", "sum": "9/2 Al(s) + Rh(C2H4)2(acac)(g) → Rh(s) + 9/2 AlH* + 2 C2H4(g) + 2 CO(g) + 1/2 H2(g) + 3/2 CHC*", "steps": [{"step": "Rh(C2H4)2(acac)(g) → Rh(C2H4)2(acac)*", "rev-vdW-DF2": [-2.46, 0.0, 3.7, 3.7, 3.6], "r²SCAN+rVV10": [-3.12, 0.0, 3.7, 3.7, 3.6], "optB88-vdW": [-2.48, 0.0, 3.7, 3.7, 3.6], "RPBE": [0.47, 0.47, -8.3, -7.4, -6.8]}, {"step": "Rh(C2H4)2(acac)* → Rh(CH3C(O)CHC(CH2)O)(C2H4)2* + H*", "rev-vdW-DF2": [-0.34, 0.45, 9.5, 10.1, 10.5], "r²SCAN+rVV10": [-0.42, 0.39, 10.1, 10.6, 10.9], "optB88-vdW": [-0.22, 0.54, 8.4, 9.2, 9.8], "RPBE": [-0.2, 0.55, 8.3, 9.1, 9.7], "bonds_at_the_saddle": "C–H 1.40 Å", "log10_prefactor": 14.0}, {"step": "Rh(CH3C(O)CHC(CH2)O)(C2H4)2* → Rh(C2H4)2* + CH3C(O)CHC(CH2)O*", "rev-vdW-DF2": [0.05, 0.43, 9.0, 9.8, 10.4], "r²SCAN+rVV10": [0.03, 0.37, 9.6, 10.3, 10.8], "optB88-vdW": [0.04, 0.36, 9.7, 10.4, 10.9], "RPBE": [-0.23, 0.31, 10.2, 10.8, 11.2], "bonds_at_the_saddle": "Rh–O 2.47 Å", "log10_prefactor": 13.6}, {"step": "CH3C(O)CHC(CH2)O* → CH2C(O)CHC(CH2)O* + H*", "rev-vdW-DF2": [-0.4, 0.26, 10.7, 10.9, 11.1], "r²SCAN+rVV10": [-0.52, 0.2, 11.3, 11.4, 11.6], "optB88-vdW": [-0.29, 0.39, 9.3, 9.8, 10.2], "RPBE": [-0.12, 0.52, 7.9, 8.7, 9.2], "bonds_at_the_saddle": "C–H 1.44 Å", "log10_prefactor": 13.2}, {"step": "CH2C(O)CHC(CH2)O* → CH2C(O)CHC(CH)O* + H*", "rev-vdW-DF2": [0.54, 1.13, 3.2, 5.1, 6.4], "r²SCAN+rVV10": [0.63, 1.24, 2.0, 4.1, 5.5], "optB88-vdW": [0.62, 1.2, 2.4, 4.4, 5.8], "RPBE": [0.38, 0.99, 4.7, 6.3, 7.4], "bonds_at_the_saddle": "C–H 1.58 Å", "log10_prefactor": 15.0}, {"step": "CH2C(O)CHC(CH)O* → CH2C(O)CHCO* + CH*", "rev-vdW-DF2": [-0.68, 0.52, 7.8, 8.7, 9.4], "r²SCAN+rVV10": [-0.86, 0.52, 7.8, 8.7, 9.4], "optB88-vdW": [-0.59, 0.6, 7.0, 8.1, 8.8], "RPBE": [-0.45, 0.65, 6.4, 7.6, 8.4], "bonds_at_the_saddle": "C–C 1.82 Å", "log10_prefactor": 13.3}, {"step": "Rh(C2H4)2* → Rh(C2H4)* + C2H4*", "rev-vdW-DF2": [0.09, 11.3, 11.4, 11.5], "r²SCAN+rVV10": [-0.08, 11.2, 11.4, 11.5], "optB88-vdW": [11.2, 11.3, 11.4], "RPBE": [-0.23, 0.16, 10.7, 10.9, 11.1], "bonds_at_the_saddle": "Rh–C 2.60 Å", "log10_prefactor": 12.3}, {"step": "CH2C(O)CHCO* → CH2C(CH)O* + CO*", "rev-vdW-DF2": [-0.26, 0.82, 5.4, 6.9, 7.9], "r²SCAN+rVV10": [-0.28, 0.91, 4.4, 6.1, 7.3], "optB88-vdW": [-0.23, 0.81, 5.5, 7.0, 8.0], "RPBE": [-0.44, 0.6, 7.7, 8.8, 9.6], "bonds_at_the_saddle": "C–C 1.83 Å", "log10_prefactor": 14.1}, {"step": "CH2C(CH)O* → CH2C(C)O* + H*", "rev-vdW-DF2": [-0.1, 0.45, 10.3, 10.9, 11.4], "r²SCAN+rVV10": [-0.17, 0.56, 9.1, 10.0, 10.6], "optB88-vdW": [-0.02, 0.47, 10.1, 10.8, 11.3], "RPBE": [-0.04, 0.23, 12.6, 12.9, 13.1], "bonds_at_the_saddle": "C–H 1.55 Å", "log10_prefactor": 14.9}, {"step": "CH2C(C)O* → CH2CO* + C*", "rev-vdW-DF2": [-0.29, 0.55, 8.4, 9.3, 10.0], "r²SCAN+rVV10": [-0.39, 0.65, 7.3, 8.5, 9.3], "optB88-vdW": [-0.27, 0.54, 8.5, 9.4, 10.1], "RPBE": [-0.27, 0.39, 10.1, 10.8, 11.2], "bonds_at_the_saddle": "C–C 1.99 Å", "log10_prefactor": 14.2}, {"step": "Rh(C2H4)* → Rh* + C2H4*", "rev-vdW-DF2": [0.35, 0.52, 6.8, 7.7, 8.4], "r²SCAN+rVV10": [0.32, 0.46, 7.4, 8.2, 8.8], "optB88-vdW": [0.35, 0.52, 6.7, 7.7, 8.3], "RPBE": [0.61, 0.83, 3.4, 4.9, 6.0], "bonds_at_the_saddle": "Rh–C 2.78 Å", "log10_prefactor": 12.3}, {"step": "CH2CO* → CHCO* + H*", "rev-vdW-DF2": [-0.17, 0.5, 9.6, 10.3, 10.8], "r²SCAN+rVV10": [-0.14, 0.56, 8.9, 9.7, 10.3], "optB88-vdW": [-0.12, 0.55, 9.0, 9.8, 10.4], "RPBE": [-0.26, 0.4, 10.6, 11.2, 11.6], "bonds_at_the_saddle": "C–H 1.54 Å", "log10_prefactor": 14.7}, {"step": "CHCO* → CO* + CH*", "rev-vdW-DF2": [-1.19, 0.24, 11.0, 11.4, 11.7], "r²SCAN+rVV10": [-1.33, 0.2, 11.4, 11.8, 12.0], "optB88-vdW": [-1.13, 0.32, 10.1, 10.7, 11.0], "RPBE": [-1.11, 0.31, 10.2, 10.8, 11.1], "bonds_at_the_saddle": "C–C 1.59 Å", "log10_prefactor": 13.5}, {"step": "C2H4* → C2H4(g)", "times": "2", "rev-vdW-DF2": [1.26, 1.26, 3.3, 5.4, 6.9], "r²SCAN+rVV10": [1.49, 1.49, 0.7, 3.3, 5.1], "optB88-vdW": [1.23, 1.23, 3.6, 5.7, 7.2], "RPBE": [0.51, 0.51, 11.2, 12.0, 12.5], "log10_prefactor": 16.5}, {"step": "CO* → CO(g)", "times": "2", "rev-vdW-DF2": [2.1, 2.1, -5.7, -1.9, 0.7], "r²SCAN+rVV10": [2.3, 2.3, -7.8, -3.7, -0.8], "optB88-vdW": [2.0, 2.0, -4.6, -1.0, 1.5], "RPBE": [1.58, 1.58, -0.2, 2.7, 4.6], "log10_prefactor": 16.6}, {"step": "Al(s) → Al*", "times": "9/2", "reaction_energy_eV": {"rev-vdW-DF2": -1.11, "r²SCAN+rVV10": -1.08, "optB88-vdW": -1.18, "RPBE": -0.75}}, {"step": "Rh* → Rh(s)", "reaction_energy_eV": {"rev-vdW-DF2": -1.55, "r²SCAN+rVV10": -1.62, "optB88-vdW": -1.47, "RPBE": -1.36}}, {"step": "2 CH* → C2H2*", "times": "3/2", "rev-vdW-DF2": [0.46, 1.14, 0.6, 2.8, 4.3], "r²SCAN+rVV10": [0.57, 1.21, -0.1, 2.1, 3.7], "optB88-vdW": [0.4, 1.13, 0.7, 2.9, 4.4], "RPBE": [0.4, 1.13, 0.8, 2.9, 4.4], "bonds_at_the_saddle": "C–C 2.31 Å", "log10_prefactor": 12.8}, {"step": "C2H2* → CHC* + H*", "times": "3/2", "rev-vdW-DF2": [0.27, 0.97, 4.6, 6.2, 7.3], "r²SCAN+rVV10": [0.17, 0.93, 5.1, 6.6, 7.7], "optB88-vdW": [0.4, 1.09, 3.3, 5.1, 6.4], "RPBE": [0.39, 1.09, 3.3, 5.1, 6.4], "bonds_at_the_saddle": "C–H 1.61 Å", "log10_prefactor": 14.7}, {"step": "Al* + H* → AlH*", "times": "9/2", "rev-vdW-DF2": [0.19, 0.3, 10.5, 11.1, 11.5], "r²SCAN+rVV10": [0.22, 0.32, 10.3, 10.9, 11.3], "optB88-vdW": [0.1, 0.27, 10.8, 11.3, 11.7], "RPBE": [0.01, 0.26, 10.9, 11.4, 11.8], "bonds_at_the_saddle": "Al–H 2.33 Å", "log10_prefactor": 13.7}, {"step": "C* + H* → CH*", "rev-vdW-DF2": [-0.28, 0.74, 5.5, 6.9, 7.8], "r²SCAN+rVV10": [-0.17, 0.82, 4.7, 6.2, 7.3], "optB88-vdW": [-0.35, 0.74, 5.5, 6.9, 7.9], "RPBE": [-0.37, 0.73, 5.6, 7.0, 8.0], "bonds_at_the_saddle": "C–H 1.61 Å", "log10_prefactor": 13.4}, {"step": "2 H* → H2*, with no saddle by assumption", "times": "1/2", "note": "Many starts of H2* fell apart as they relaxed on the learned potential PET-MAD, so the simulation lets it split and rejoin with no saddle, beside any path that has one. DFT didn't test that.", "reaction_energy_eV": {"rev-vdW-DF2": 0.57, "r²SCAN+rVV10": 0.62, "optB88-vdW": 0.53, "RPBE": 0.53}}, {"step": "H2* → H2(g)", "times": "1/2", "rev-vdW-DF2": [0.47, 0.47, 9.4, 10.2, 10.7], "r²SCAN+rVV10": [0.65, 0.65, 7.4, 8.6, 9.3], "optB88-vdW": [0.39, 0.39, 10.3, 10.9, 11.3], "RPBE": [0.22, 0.22, 12.0, 12.3, 12.6], "log10_prefactor": 14.3}]}, {"dose": "AlH3(N(CH3)3)", "sum": "9/2 AlH* + 3/2 CHC* → 9/2 Al(s) + 3/2 C2H4(g)", "steps": [{"step": "AlH* → Al* + H*", "times": "9/2", "rev-vdW-DF2": [-0.19, 12.2, 12.4, 12.5], "r²SCAN+rVV10": [-0.22, 0.09, 12.4, 12.5, 12.6], "optB88-vdW": [-0.1, 0.17, 11.5, 11.8, 12.0], "RPBE": [-0.01, 0.25, 10.7, 11.2, 11.5], "bonds_at_the_saddle": "Al–H 2.33 Å", "log10_prefactor": 13.3}, {"step": "CHC* + H* → C2H2*", "times": "3/2", "rev-vdW-DF2": [-0.27, 0.7, 6.0, 7.3, 8.3], "r²SCAN+rVV10": [-0.17, 0.75, 5.4, 6.8, 7.8], "optB88-vdW": [-0.4, 0.7, 6.0, 7.3, 8.3], "RPBE": [-0.39, 0.7, 6.0, 7.3, 8.2], "bonds_at_the_saddle": "C–H 1.61 Å", "log10_prefactor": 13.5}, {"step": "C2H2* + H* → CH2CH*", "times": "3/2", "rev-vdW-DF2": [0.42, 0.63, 6.1, 7.3, 8.2], "r²SCAN+rVV10": [0.46, 0.67, 5.7, 7.0, 7.9], "optB88-vdW": [0.37, 0.64, 6.0, 7.3, 8.1], "RPBE": [0.35, 0.62, 6.2, 7.4, 8.3], "bonds_at_the_saddle": "C–H 1.50 Å", "log10_prefactor": 12.9}, {"step": "CH2CH* + H* → C2H4*", "times": "3/2", "rev-vdW-DF2": [0.07, 0.52, 7.1, 8.2, 8.9], "r²SCAN+rVV10": [0.17, 0.62, 6.1, 7.3, 8.2], "optB88-vdW": [-0.08, 0.48, 7.6, 8.6, 9.3], "RPBE": [-0.13, 0.49, 7.5, 8.5, 9.2], "bonds_at_the_saddle": "C–H 1.61 Å", "log10_prefactor": 12.8}, {"step": "C2H4* → C2H4(g)", "times": "3/2", "values": "as above"}, {"step": "Al* → Al(s)", "times": "9/2", "reaction_energy_eV": {"rev-vdW-DF2": 1.11, "r²SCAN+rVV10": 1.08, "optB88-vdW": 1.18, "RPBE": 0.75}}]}]}, "competing_reactions": {"fastest_steps_of_each_reactant_and_ligand": {"Rh(C2H4)2(acac)*": [{"step": "Rh(C2H4)2(acac)* → Rh(CH3C(O)CHC(CH2)O)(C2H4)2* + H*", "values": "as above"}, {"step": "Rh(C2H4)2(acac)* → Rh(C2H4)(acac)* + C2H4*", "note": "Its top is the highest of several saddles.", "rev-vdW-DF2": [-0.13, 0.38, 9.3, 10.0, 10.4], "r²SCAN+rVV10": [-0.14, 0.44, 8.7, 9.4, 10.0], "optB88-vdW": [-0.09, 0.43, 8.8, 9.6, 10.1], "RPBE": [-0.2, 0.51, 8.0, 8.9, 9.5], "bonds_at_the_saddle": "Rh–C 2.12 Å", "log10_prefactor": 13.3}, {"step": "Rh(C2H4)2(acac)* → Rh(C2H4)2* + acac*", "rev-vdW-DF2": [0.0, 0.45, 9.1, 9.9, 10.5], "r²SCAN+rVV10": [0.02, 0.56, 7.9, 8.9, 9.7], "optB88-vdW": [0.07, 0.45, 9.0, 9.9, 10.5], "RPBE": [-0.17, 0.38, 9.8, 10.5, 11.0], "bonds_at_the_saddle": "Rh–O 2.90 Å", "log10_prefactor": 13.9}, {"step": "Rh(C2H4)2(acac)* → Rh(C2H4)2(acac)(g)", "rev-vdW-DF2": [2.46, 2.46, -6.2, -1.6, 1.6], "r²SCAN+rVV10": [3.12, 3.12, -13.2, -7.4, -3.3], "optB88-vdW": [2.48, 2.48, -6.4, -1.8, 1.4], "RPBE": [-0.47, 0.0, 13.0, 13.1, 13.1], "log10_prefactor": 20.0}], "AlH3(N(CH3)3)*": [{"step": "AlH3(N(CH3)3)* → AlH2(N(CH3)3)* + H*", "rev-vdW-DF2": [-0.1, 0.04, 13.0, 13.1, 13.1], "r²SCAN+rVV10": [-0.08, 0.06, 13.0, 13.1, 13.1], "optB88-vdW": [-0.08, 0.05, 13.0, 13.1, 13.1], "RPBE": [-0.09, 0.06, 13.0, 13.1, 13.1], "bonds_at_the_saddle": "Al–H 2.38 Å", "log10_prefactor": 13.5}, {"step": "AlH3(N(CH3)3)* → AlH3* + N(CH3)3*", "rev-vdW-DF2": [0.35, 1.49, -1.6, 1.0, 2.9], "r²SCAN+rVV10": [0.4, 1.61, -2.9, -0.1, 1.9], "optB88-vdW": [0.28, 1.45, -1.2, 1.3, 3.1], "RPBE": [0.73, 1.54, -2.1, 0.6, 2.5], "bonds_at_the_saddle": "Al–N 3.30 Å", "log10_prefactor": 14.1}, {"step": "AlH3(N(CH3)3)* → AlH3(N(CH3)3)(g)", "rev-vdW-DF2": [4.02, 4.02, -25.0, -17.7, -12.6], "r²SCAN+rVV10": [4.65, 4.65, -31.7, -23.3, -17.4], "optB88-vdW": [3.84, 3.84, -23.1, -16.1, -11.3], "RPBE": [2.84, 2.84, -12.4, -7.3, -3.8], "log10_prefactor": 17.6}], "C2H4*": [{"step": "C2H4* → CH2CH* + H*", "rev-vdW-DF2": [-0.07, 0.45, 9.0, 9.5, 9.9], "r²SCAN+rVV10": [-0.17, 0.44, 9.0, 9.6, 10.0], "optB88-vdW": [0.08, 0.56, 7.8, 8.6, 9.1], "RPBE": [0.13, 0.62, 7.2, 8.1, 8.7], "bonds_at_the_saddle": "C–H 1.61 Å", "log10_prefactor": 13.5}, {"step": "C2H4* → C2H4(g)", "values": "as above"}, {"step": "C2H4* → 2 CH2*", "rev-vdW-DF2": [0.23, 1.23, 0.4, 2.6, 4.1], "r²SCAN+rVV10": [1.25, 0.2, 2.4, 3.9], "optB88-vdW": [0.42, 1.32, -0.6, 1.7, 3.4], "RPBE": [0.47, 1.39, -1.3, 1.1, 2.8], "bonds_at_the_saddle": "C–C 1.97 Å", "log10_prefactor": 13.4}], "acac*": [{"step": "acac* → CH3C(O)CHC(CH2)O* + H*", "rev-vdW-DF2": [-0.29, 0.39, 10.5, 11.1, 11.4], "r²SCAN+rVV10": [-0.41, 0.32, 11.2, 11.6, 11.9], "optB88-vdW": [-0.25, 0.46, 9.8, 10.4, 10.9], "RPBE": [-0.26, 0.43, 10.1, 10.7, 11.2], "bonds_at_the_saddle": "C–H 1.42 Å", "log10_prefactor": 14.5}], "N(CH3)3*": [{"step": "N(CH3)3* → CH3N(CH2)CH3* + H*", "rev-vdW-DF2": [-0.17, 0.7, 6.8, 7.9, 8.6], "r²SCAN+rVV10": [-0.23, 0.68, 6.9, 8.0, 8.7], "optB88-vdW": [-0.07, 0.81, 5.6, 6.8, 7.7], "RPBE": [-0.01, 0.84, 5.2, 6.6, 7.5], "bonds_at_the_saddle": "C–H 1.47 Å", "log10_prefactor": 14.0}, {"step": "N(CH3)3* → N(CH3)3(g)", "rev-vdW-DF2": [1.33, 1.33, 3.6, 5.9, 7.5], "r²SCAN+rVV10": [1.6, 1.6, 0.7, 3.5, 5.4], "optB88-vdW": [1.4, 1.4, 2.8, 5.2, 6.9], "RPBE": [0.1, 0.1, 13.0, 13.1, 13.1], "log10_prefactor": 17.6}]}, "the_precursor_alone": {"about": "One dose and purge of the precursor on the clean face at 400 °C, in rev-vdW-DF2's simulation.", "gases_given_off_less_taken_up_per_nm2": {"H2(g)": 11, "CO(g)": 4.7, "C2H4(g)": 3.1, "Rh(C2H4)2(acac)(g)": -2.4, "C2H2(g)": 0.052, "CH2CO(g)": 0.022}, "left_on_each_nm2": {"C2*": 4.1, "C*": 1.8, "CHC*": 0.056}, "one_of_its_routes": "Rh(C2H4)2(acac)(g) → Rh(s) + 2 C2H4(g) + 2 CO(g) + 7/2 H2(g) + 3/2 C2*", "steps": [{"step": "Rh(C2H4)2(acac)(g) → Rh(C2H4)2(acac)*", "values": "as above"}, {"step": "Rh(C2H4)2(acac)* → Rh(C2H4)2* + acac*", "values": "as above"}, {"step": "acac* → CH3C(O)CHC(CH2)O* + H*", "values": "as above"}, {"step": "CH3C(O)CHC(CH2)O* → CH2C(O)CHC(CH2)O* + H*", "values": "as above"}, {"step": "CH2C(O)CHC(CH2)O* → CH2C(O)CHC(CH)O* + H*", "values": "as above"}, {"step": "CH2C(O)CHC(CH)O* → CH2C(O)CHCO* + CH*", "values": "as above"}, {"step": "Rh(C2H4)2* → Rh(C2H4)* + C2H4*", "values": "as above"}, {"step": "CH2C(O)CHCO* → CH2C(CH)O* + CO*", "values": "as above"}, {"step": "CH2C(CH)O* → CH2C(C)O* + H*", "values": "as above"}, {"step": "CH2C(C)O* → CH2CO* + C*", "values": "as above"}, {"step": "Rh(C2H4)* → Rh* + C2H4*", "values": "as above"}, {"step": "CH2CO* → CHCO* + H*", "values": "as above"}, {"step": "CHCO* → CO* + CH*", "values": "as above"}, {"step": "C2H4* → C2H4(g)", "times": "2", "values": "as above"}, {"step": "CO* → CO(g)", "times": "2", "values": "as above"}, {"step": "CH* → C* + H*", "times": "1/2", "rev-vdW-DF2": [0.28, 1.03, 3.5, 5.2, 6.4], "r²SCAN+rVV10": [0.17, 0.98, 3.9, 5.6, 6.8], "optB88-vdW": [0.35, 1.09, 2.8, 4.6, 5.9], "RPBE": [0.37, 1.1, 2.7, 4.5, 5.9], "bonds_at_the_saddle": "C–H 1.61 Å", "log10_prefactor": 14.2}, {"step": "CH* + C* → CHC*", "times": "3/2", "rev-vdW-DF2": [0.45, 1.33, -1.1, 1.3, 3.1], "r²SCAN+rVV10": [0.57, 1.42, -2.1, 0.5, 2.4], "optB88-vdW": [0.45, 1.31, -1.0, 1.5, 3.2], "RPBE": [0.42, 1.3, -0.8, 1.6, 3.3], "bonds_at_the_saddle": "C–C 2.29 Å", "log10_prefactor": 13.0}, {"step": "CHC* → C2* + H*", "times": "3/2", "rev-vdW-DF2": [0.56, 1.32, 0.6, 2.9, 4.5], "r²SCAN+rVV10": [0.49, 1.31, 0.7, 2.9, 4.5], "optB88-vdW": [0.6, 1.36, 0.2, 2.6, 4.2], "RPBE": [0.59, 1.35, 0.3, 2.6, 4.2], "bonds_at_the_saddle": "C–H 1.63 Å", "log10_prefactor": 14.5}, {"step": "2 H* → H2*, with no saddle by assumption", "times": "7/2", "values": "as above"}, {"step": "H2* → H2(g)", "times": "7/2", "values": "as above"}, {"step": "Rh* → Rh(s)", "values": "as above"}]}, "by_thermodynamics": {"about": "Each reactant's most favourable overall reaction by itself or with the film, whatever its rate, among the calculated solids and this network's gases, by rev-vdW-DF2's free energy at 300 °C.", "Rh(C2H4)2(acac)": {"reaction": "Rh(C2H4)2(acac)(g) → Rh(s) + 17/4 C(s) + CO2(g) + 15/4 CH4(g)", "electronic energy, and free energy at 200, 300 and 400 °C with each gas at 1 bar, in eV": {"rev-vdW-DF2": [-3.92, -6.36, -6.82, -7.26], "r²SCAN+rVV10": [-3.89, -6.33, -6.79, -7.23], "optB88-vdW": [-3.87, -6.32, -6.78, -7.22], "RPBE": [-3.81, -6.25, -6.71, -7.15]}, "agreement": "The functionals agree on the sign at 300 °C, where they differ by up to 0.11 eV, or 2% of its mean size."}, "AlH3(N(CH3)3)": {"reaction": "AlH3(N(CH3)3)(g) → AlN(s) + 3 CH4(g)", "electronic energy, and free energy at 200, 300 and 400 °C with each gas at 1 bar, in eV": {"rev-vdW-DF2": [-4.87, -5.97, -6.21, -6.44], "r²SCAN+rVV10": [-5.29, -6.39, -6.63, -6.86], "optB88-vdW": [-4.94, -6.04, -6.27, -6.5], "RPBE": [-4.98, -6.09, -6.32, -6.55]}, "agreement": "The functionals agree on the sign at 300 °C, where they differ by up to 0.42 eV, or 7% of its mean size."}}, "decomposition_in_the_gas": {"method": "Single points in Gaussian bases in our DFT code, on PBE0-D3(BJ) structures, for the single steps that a search with the learned potential OrbMol-v2 found likeliest. Saddles have transition-state theory's rates, and bonds that break without one a ceiling, from rejoining at every collision. The rates are for 10 Pa of the vapour in 100 Pa of N2, and are forward ones alone, so less is lost where the products rejoin. Surfaces, chains and routes of several steps aren't counted, and can be far faster. Against 5 measured rates of silanes' and aluminium alkyls' eliminations at high pressure, the rates were off by a mean factor of 18.1 in ωB97M-V, 19.8 in PBE0-D3(BJ) and 86.0 in r²SCAN-D4. As free-energy barriers, in ωB97M-V, 8 differences between them of over 0.2 eV (0.68 on average) were 29% off, and 100% had the right sign. So ωB97M-V missed our pass mark (tenfold, with differences under 50% off and 85% right in sign). No transition metal's rate was checked, nor the slowing at low pressure. These rates aren't in the simulation.", "Rh(C2H4)2(acac)": {"fastest_at_400_°C": "Rh(C2H4)2(acac) → Rh(C2H4)(acac) + C2H4", "log10 of a ceiling on the calculated channels' forward rate per second at 200, 300 and 400 °C": {"ωB97M-V": [1.4, 4.4, 6.1], "PBE0-D3(BJ)": [0.0, 3.3, 5.5], "r²SCAN-D4": [-1.6, 2.0, 4.5], "ωB97M(2)": [-1.4, 2.2, 4.6], "CCSD(T)": [-1.0, 2.5, 4.9]}}, "AlH3(N(CH3)3)": {"fastest_at_400_°C": "AlH3(N(CH3)3) → AlH3 + N(CH3)3", "log10 of a ceiling on the calculated channels' forward rate per second at 200, 300 and 400 °C": {"ωB97M-V": [2.3, 4.2, 5.3], "PBE0-D3(BJ)": [2.3, 4.2, 5.3], "r²SCAN-D4": [2.0, 4.1, 5.2], "ωB97M(2)": [2.2, 4.2, 5.3], "CCSD(T)": [2.1, 4.1, 5.3]}}}}, "simulated_growth": {"about": "Simulated every 25 °C. Growth is the metal's atoms a nm² in the last cycle, and counts from 0.15. It's unlimited, as in chemical vapour deposition, if it's over 30 or if a dose of the precursor by itself still deposits over a quarter as much after 200 to 1,900 s of it, on the shared steps, which lack any traps or routes that this cycle's add. That deposit may then still be changing, by tenfold or more. What one reactant deposits otherwise is named at about that share, and etching is a net loss of the metal. Such rates assume an endless supply of gas. Self-limited growth needn't be saturated, since the cycle may clear the residues that stop a reactant by itself. A window is where growth is self-limited, the metal's share of the deposit is within 9 at.% of the film's, the precursor doesn't go on depositing with its residues, and no foreign solid is named. One is named only if it's favoured at the end of every dose (in unlimited growth, of the precursor's), among the elements and the incomplete set of compounds, nearly all binary, that were calculated. The face also has to hold over one atom a nm² of each of its foreign elements, even if only in whole ligands, so a solid may be favoured within a window too. Of several, the one that gains most for each of its atoms is named, though another may be more stable. All four functionals put every checked deposition from a halide, a carbonyl or RuO4 too far uphill, by about half of its enthalpy's mean size, so a lack of growth, or etching, may be false even where they agree.", "doubt": "The precursor's carbon has no sink in the model's main runs, so any that stays shuts the face, and limits the growth by assumption. A lack of deposition by the precursor alone, or a window's upper end, is therefore no sign that it's stable. In the other limit, if its carbon can also become graphite with no barrier, which may be too easy, the precursor alone first goes on depositing at 150 °C in rev-vdW-DF2. Only bare C atoms and chains become graphite, so any other fragments can jam the face, and delay that by over 100 K.", "rev-vdW-DF2": {"outcomes": {"50 °C": "no growth of Rh, with solid C favoured", "75 °C": "no growth of Rh, with solid RhAl favoured; the co-reactant by itself, from the clean face, goes on depositing its own metal", "100 to 225 °C": "the cycles deposit an excess of the co-reactant's metal, with solid RhAl favoured; the co-reactant by itself, from the clean face, goes on depositing its own metal", "250 to 650 °C": "the cycles deposit an excess of the co-reactant's metal, off the film's composition, with solid RhAl favoured; the co-reactant by itself, from the clean face, goes on depositing its own metal"}, "°C": [100, 150, 200, 250, 300, 350, 400], "Rh in a cycle": [0, 0, 0.012, 0.25, 1.1, 1.3, 1.2], "Al in a cycle": [5.0, 220, 4600, 55000, 420000, 2400000, 10000000], "Rh from the precursor alone, with no sink for its carbon": [0, 0, 0, 0, 0, 0, 0], "Rh from the precursor alone, if its residues can form solids, and its carbon graphite, with no barrier": [0.028, 0.38, 3.2, 44, 410, 2700, 13000], "atoms from AlH3(N(CH3)3) alone, in one dose after a long exposure of the clean face": [5.7, 220, 4600, 55000, 420000, 2400000, 10000000], "C left in broken ligands by its first dose": [14, 13, 10, 9.7, 10, 10, 10], "at_75_°C_where_the_cycles_give_no_growth": {"left_on_each_nm2": {"Al*": 16, "CH3C*": 5.2, "CO*": 3.7, "Al(N(CH3)3)*": 3.3}, "most_limiting_step": "CO* → CO(g), in the dose and purge of AlH3(N(CH3)3). Its barrier on the bare face is 2.10 eV. Made ten times faster both ways, it raises the growth a few cycles later from 0.00015 to 0.00067, the most of 14 tried that pile up no residue. Over the last 20 of 200 more cycles the mean growth is 0.0011 with that haste, and 0.00017 without."}}, "r²SCAN+rVV10": {"outcomes": {"50 to 100 °C": "no growth of Rh, with solid C favoured", "125 °C": "no growth of Rh, with solid RhAl favoured; the co-reactant by itself, from the clean face, goes on depositing its own metal", "150 to 250 °C": "the cycles deposit an excess of the co-reactant's metal, with solid RhAl favoured; the co-reactant by itself, from the clean face, goes on depositing its own metal", "275 to 650 °C": "the cycles deposit an excess of the co-reactant's metal, off the film's composition, with solid RhAl favoured; the co-reactant by itself, from the clean face, goes on depositing its own metal"}, "°C": [100, 150, 200, 250, 300, 350, 400], "Rh in a cycle": [0, 0, 0, 0.071, 0.84, 1.2, 1.3], "Al in a cycle": [0, 5.3, 160, 2600, 26000, 190000, 960000], "Rh from the precursor alone, with no sink for its carbon": [0, 0, 0, 0, 0, 0.0064, 0.0066], "Rh from the precursor alone, if its residues can form solids, and its carbon graphite, with no barrier": [0.016, 0.027, 1.5, 25, 250, 1800, 8900], "atoms from AlH3(N(CH3)3) alone, in one dose after a long exposure of the clean face": [0.094, 6.7, 160, 2600, 26000, 190000, 960000], "C left in broken ligands by its first dose": [16, 15, 12, 12, 11, 11, 12], "at_125_°C_where_the_cycles_give_no_growth": {"left_on_each_nm2": {"Al*": 16, "CH3C*": 6.0, "Al(N(CH3)3)*": 3.4, "H*": 2.4}, "most_limiting_step": "None was confirmed. Making CO* → CO(g) ten times faster both ways raises the growth a few cycles later from 0.0015 to 0.0084, the most of 13 tried that pile up no residue, but that gain fades. Over the last 20 of 200 more cycles the mean growth is 0.0018 with that haste, and 0.0012 without. No other step was followed so long."}}, "optB88-vdW": {"outcomes": {"50 °C": "no growth of Rh, with solid C favoured; the co-reactant by itself, from the clean face, goes on depositing its own metal", "75 to 225 °C": "the cycles deposit an excess of the co-reactant's metal, with solid RhAl favoured; the co-reactant by itself, from the clean face, goes on depositing its own metal", "250 to 650 °C": "the cycles deposit an excess of the co-reactant's metal, off the film's composition, with solid RhAl favoured; the co-reactant by itself, from the clean face, goes on depositing its own metal"}, "°C": [100, 150, 200, 250, 300, 350, 400], "Rh in a cycle": [0.0055, 0, 0.016, 1.1, 3.0, 3.5, 3.9], "Al in a cycle": [15, 620, 12000, 130000, 910000, 4800000, 11000000], "Rh from the precursor alone, with no sink for its carbon": [0, 0, 0, 0.0062, 0.011, 0.013, 0.017], "Rh from the precursor alone, if its residues can form solids, and its carbon graphite, with no barrier": [0.0087, 0.78, 13, 170, 1400, 8500, 39000], "atoms from AlH3(N(CH3)3) alone, in one dose after a long exposure of the clean face": [16, 620, 12000, 130000, 910000, 4800000, 11000000], "C left in broken ligands by its first dose": [15, 13, 12, 11, 11, 11, 11], "at_50_°C_where_the_cycles_give_no_growth": {"left_on_each_nm2": {"Al*": 14, "Al(N(CH3)3)*": 3.4, "CH2C(O)CHC(CH2)O*": 2.7, "CH3C*": 1.2}}}, "RPBE": {"outcomes": {"50 to 75 °C": "no growth of Rh, with solid RhAl favoured", "100 °C": "no growth of Rh, with solid RhAl favoured; the co-reactant by itself, from the clean face, goes on depositing its own metal", "125 to 650 °C": "the cycles deposit an excess of the co-reactant's metal, with solid RhAl favoured; the co-reactant by itself, from the clean face, goes on depositing its own metal"}, "°C": [100, 150, 200, 250, 300, 350, 400], "Rh in a cycle": [0, 0, 0, 0, 0, 0, 0], "Al in a cycle": [0.64, 37, 940, 13000, 110000, 710000, 3300000], "Rh from the precursor alone, with no sink for its carbon": [0, 0, 0, 0, 0, 0, 0], "Rh from the precursor alone, if its residues can form solids, and its carbon graphite, with no barrier": [0, 0, 0, 0, 0, 0, 0], "atoms from AlH3(N(CH3)3) alone, in one dose after a long exposure of the clean face": [0.64, 37, 940, 13000, 110000, 710000, 3300000], "C left in broken ligands by its first dose": [0, 0, 0, 0, 0, 0, 0], "at_100_°C_where_the_cycles_give_no_growth": {"left_on_each_nm2": {"Al*": 16, "Al(N(CH3)3)*": 3.4}}}, "rev-vdW-DF2, if every adsorbate crowds every other": {"50 to 100 °C": "no growth of Rh, with solid C favoured", "125 °C": "no growth of Rh, with solid RhAl favoured", "150 °C": "no growth of Rh, with solid C favoured", "175 to 650 °C": "no growth of Rh, with solid RhAl favoured"}}, "one_simulated_cycle": {"about": "Cycle 11 of rev-vdW-DF2's simulation at 250 °C, on each nm². Only the largest amounts are given.", "doses": [{"dose": "Rh(C2H4)2(acac)", "gases_given_off_less_taken_up": {"H2(g)": 0.7, "C2H4(g)": 0.49, "CO(g)": 0.47, "Rh(C2H4)2(acac)(g)": -0.25, "N(CH3)3(g)": 0.15}, "left_after_its_purge": {"Al*": 16, "CH*": 3.3, "AlH*": 3.0, "CHC*": 2.4, "Al(N(CH3)3)*": 1.8, "C2*": 0.61}}, {"dose": "AlH3(N(CH3)3)", "gases_given_off_less_taken_up": {"H2(g)": 82000, "AlH3(N(CH3)3)(g)": -55000, "N(CH3)3(g)": 55000, "C2H4(g)": 0.38, "HCN(g)": 0.037, "CH4(g)": 0.029, "AlH2(acac)(g)": 0.011}, "left_after_its_purge": {"Al*": 16, "CH*": 4.0, "AlH*": 2.8, "Al(N(CH3)3)*": 1.9, "CHC*": 1.8, "C*": 0.69}}]}, "simulated_window_up_to_400_°C": {"rev-vdW-DF2": "none", "r²SCAN+rVV10": "none", "optB88-vdW": "none", "RPBE": "none", "agreement": "No functional has one.", "rev-vdW-DF2, if every adsorbate crowds every other": "none", "rev-vdW-DF2, if the steps whose tops weren't found have no barrier": "none"}}